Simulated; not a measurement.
{"formula": "NbPd8", "space_group": "I4/mmm", "property": "electron–phonon coupling and superconductivity", "method": {"name": "Harmonic phonons and their coupling to the electrons by linear response in r²SCAN, without spin–orbit coupling, and then the isotropic Eliashberg equations, with an assumed μ* of 0.13, the conventional value (arXiv:cond-mat/9604124), which we take at the phonons' root mean square energy", "program": "dft", "known_error": "In our tests on 39 superconductors it gave 0.3 to 5.5 times the measured transition temperature, and typically 1.3 times, on 20 its λ was typically 1.5 times the value inferred from experiment, and a few metals that hardly superconduct, or don't, got transitions of up to 12 K."}, "notes": ["The mesh of phonons stands for a supercell 12 Å wide. The electrons' smearing of 0.4 eV, with which the phonons were calculated, can hide a weak charge-density wave. For the sums over the Fermi surface, the phonons and their coupling were interpolated onto a much denser mesh.", "A transition temperature of zero means that none was found down to 0.1 K."], "caution": "Some of these results are doubtful; see the notes after them.", "structure": {"cell": {"a": 8.295, "c": 3.938}, "sites": [["Nb", "2a", 0, 0, 0], ["Pd", "8h", 0.3362, 0.3362, 0], ["Pd", "8i", 0.3294, 0, 0]], "relaxed_in": "r²SCAN", "starting_structure": "a calculated one from the Open Quantum Materials Database"}, "values": {"electron_phonon_coupling_lambda": 0.17, "lambda_by_the_element_that_moves": {"Nb": 0.02, "Pd": 0.15}, "three_lowest_branches_share_of_lambda_percent": 26, "most_strongly_coupled_share_of_the_zone_that_gives_half_of_lambda_percent": 38, "superconducting_temperature_K": 0.0, "superconducting_temperature_at_other_mu_star_K": {"0.10": 0, "0.16": 0}, "superconducting_temperature_anisotropic_K": 0.0, "sommerfeld_coefficient_with_phonon_enhancement_mJ_per_K2_per_mol_of_formula_units": 15, "states_of_both_spins_at_fermi_level_per_eV_per_atom": 0.62, "plasma_energy_eV": 4.8, "root_mean_square_fermi_speed_1e6_m_per_s": 0.46, "coupling_weighted_logarithmic_mean_phonon_energy_meV": 14, "coupling_weighted_root_mean_square_phonon_energy_meV": 16, "lambda_times_mean_square_phonon_energy_meV2": 45, "phonon_energy_below_which_half_of_lambda_lies_meV": 15, "highest_phonon_energy_meV": 28}, "ground_state": {"method": "r²SCAN", "program": "dft", "energy_above_hull_meV_per_atom": 0, "magnetic_order": "none"}, "notes_on_the_results": {"notes": ["With an eighth of the points on the mesh for the Fermi surface, λ comes out within 1%. The full mesh's density of states is within 3% of the converged one. The phonons' own mesh wasn't refined. The phonons were calculated directly at none of the wavevectors that would double the primitive cell, so an instability there could be missed."]}, "run_times": {"this_property": ["r²SCAN single point, 2 runs (9 atoms): 8 s (81 k-points) and 23 s (648 k-points) on 4 vCPUs (Intel Xeon).", "r²SCAN relaxation (9 atoms, 320 k-points, 2 steps): 17 s on 4 vCPUs (Intel Xeon).", "r²SCAN DFPT electron–phonon coupling with its ground state, Boltzmann resistivity and Eliashberg equations (9 atoms, 9×9×9 k-mesh, 3×3×3 q-mesh, 22×22×22 fine k- and q-mesh): 98 min on 60 vCPUs (Intel Xeon).", "Together these used 98 vCPU-hours."]}}